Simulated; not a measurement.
{"formula": "Ta3Nb3Sb2", "space_group": "Pmm2", "property": "plasma frequency and Fermi velocity", "method": {"name": "r²SCAN", "program": "The DFT code and BoltzTraP2 26.3.1", "known_error": "In our tests on 28 metals, its plasma frequencies missed the measured ones by 13% in the median and were mostly too high, most of all in the magnets Fe and FeSn, at 1.7 and 2.6 times the measured."}, "notes": ["BoltzTraP2 interpolated the bands from 4394 irreducible k-points. The sums over the Fermi surface are at 300 K, without spin–orbit coupling. The plasma frequency is Drude's, unscreened. All electrons are taken to have one mean free path λ, which isn't calculated. Correlations that make electrons heavier are left out."], "values": {"plasma_frequency_eV": 2.41, "rms_fermi_velocity_1e5_m_per_s": 3.66, "resistivity_times_mean_free_path_1e-16_ohm_m2": 32.3, "lowest_plasma_frequency_eV": 2.38, "highest_plasma_frequency_eV": 2.45, "resistivity_times_mean_free_path_along_best_axis_1e-16_ohm_m2": 30.9, "resistivity_times_mean_free_path_along_worst_axis_1e-16_ohm_m2": 33.1}, "structure": {"cell": {"a": 5.26, "b": 5.288, "c": 5.276}, "sites": [["Ta", "1a", 0, 0, 0], ["Ta", "2h", 0.5, 0.2496, 0.2474], ["Nb", "1a", 0, 0, 0.4986], ["Nb", "2f", 0.2503, 0.5, 0.7502], ["Sb", "1b", 0, 0.5, 0.2497], ["Sb", "1c", 0.5, 0, 0.7478]], "relaxed_in": "r²SCAN", "starting_structure": "a calculated one from the Open Quantum Materials Database"}, "ground_state": {"method": "r²SCAN", "program": "dft", "energy_above_hull_meV_per_atom": 1, "magnetic_order": "none"}, "notes_on_the_results": {"notes": ["The plasma frequency is 2.45 eV along a, 2.40 along b and 2.38 along c, with a root mean square of 2.41. On their own k-mesh, these sums have 0.30 states per eV and atom at the Fermi level.", "The resistivity times λ is 30.9 × 10⁻¹⁶ Ω m² along a, 33.0 along b and 33.1 along c, with a harmonic mean of 32.3."]}, "run_times": {"this_property": ["r²SCAN single point with band energies (8 atoms, 288 k-points, bands at 96 k-points): 29 s on 4 vCPUs (AMD EPYC).", "r²SCAN single point with band energies, 10 runs (8 atoms, 288 k-points): from 13 s (bands at 244 k-points) to 45 s (bands at 1,629 k-points) on 16 vCPUs (AMD EPYC), summing to 4.4 min.", "BoltzTraP2, band interpolation and Boltzmann transport, 4 runs (8 atoms, 10 bands): from 4 s (96 irreducible k-points) to 22 s (1,629 irreducible k-points) on 4 vCPUs (AMD EPYC), summing to 37 s.", "BoltzTraP2, band interpolation and Boltzmann transport (8 atoms, 10 bands, 4,394 irreducible k-points): 3.4 min on 32 vCPUs (AMD EPYC).", "Together these used 3.1 vCPU-hours."]}}